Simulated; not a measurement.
{"formula": "Pd4Au2Al", "space_group": "P1", "property": "Mössbauer parameters", "of": {"nucleus": "197Au"}, "method": {"name": "r²SCAN", "program": "dft", "known_error": "Those of linear gold(I) were 11 to 38% too small, and those of square-planar gold(III) up to 1.9 mm/s off, most of all where the measured one is near zero."}, "notes": ["Spin–orbit coupling is left out, which can move the gradients at and beside Au. In our tests it moved some heavy elements' by next to nothing, and Bi's in Bi₂Se₃ by over half."], "caution": "Some of these results are doubtful; see the notes after them.", "values": {"sites": {"Au1": {"isomer_shift_mm_per_s": null, "quadrupole_splitting_mm_per_s": -0.39, "Vzz_1e21_V_per_m2": -3.47, "asymmetry": 0.57, "Vzz_axis": "at 41° to its shortest bond (to Pd)"}, "Au2": {"isomer_shift_mm_per_s": null, "quadrupole_splitting_mm_per_s": -0.42, "Vzz_1e21_V_per_m2": -3.73, "asymmetry": 0.6, "Vzz_axis": "at 42° to its shortest bond (to Au)"}, "Au3": {"isomer_shift_mm_per_s": null, "quadrupole_splitting_mm_per_s": 0.96, "Vzz_1e21_V_per_m2": 8.59, "asymmetry": 0.56, "Vzz_axis": "at 86° to its shortest bond (to Au)"}, "Au4": {"isomer_shift_mm_per_s": null, "quadrupole_splitting_mm_per_s": 0.44, "Vzz_1e21_V_per_m2": 3.8, "asymmetry": 0.71, "Vzz_axis": "at 54° to its shortest bond (to Al)"}}}, "structure": {"cell": {"a": 5.527, "b": 6.493, "c": 7.035, "alpha": 113.71, "beta": 99.71, "gamma": 102.03}, "sites": [["Pd", "1a", 0, 0, 0], ["Pd", "1a", 0.0043, 0.7447, 0.5774], ["Pd", "1a", 0.2511, 0.6286, 0.8798], ["Pd", "1a", 0.3682, 0.436, 0.1536], ["Pd", "1a", 0.4, 0.1991, 0.7385], ["Pd", "1a", 0.5232, 0.759, 0.6221], ["Pd", "1a", 0.6315, 0.3062, 0.4261], ["Pd", "1a", 0.8603, 0.4318, 0.1251], ["Au", "1a", 0.1356, 0.3225, 0.4363], ["Au", "1a", 0.2504, 0.8733, 0.3052], ["Au", "1a", 0.7315, 0.8577, 0.2552], ["Au", "1a", 0.8916, 0.177, 0.7131], ["Al", "1a", 0.5007, 0.0472, 0.0065], ["Al", "1a", 0.7439, 0.5786, 0.8379]], "relaxed_in": "r²SCAN", "starting_structure": "a calculated one from the Alexandria database"}, "ground_state": {"method": "r²SCAN", "program": "dft", "energy_above_hull_meV_per_atom": 37, "magnetic_order": "none"}, "notes_on_the_results": {"notes": ["The parameters are for atoms at rest. Velocities are for the γ ray of 77.3 keV. The splitting has the sign of eQVzz, for the ground level's tabulated quadrupole moment Q of +547 mb (Stone, IAEA, INDC(NDS)-0833, 2021). A site's number counts its element's sites in the structure's order.", "At Au1 the isomer shift comes out as +0.71 mm/s.", "At Au1, a coarser mesh of k-points changes the quadrupole splitting by 0.03 mm/s.", "At Au2 the isomer shift comes out as +0.66 mm/s.", "At Au3 the isomer shift comes out as +0.58 mm/s.", "At Au4 the isomer shift comes out as +1.10 mm/s.", "At Au4, a coarser mesh of k-points changes the quadrupole splitting by 0.02 mm/s.", "By Löwdin's projections in the DFT code, Au2's d orbitals hold 9.73 electrons, and dxy + dx²−y² − (dxz + dyz)/2 − dz² is +0.01, with z along the axis of Vzz; Au3's d orbitals hold 9.70 electrons, and dxy + dx²−y² − (dxz + dyz)/2 − dz² is +0.01, with z along the axis of Vzz; Au4's d orbitals hold 9.70 electrons, and dxy + dx²−y² − (dxz + dyz)/2 − dz² is −0.01, with z along the axis of Vzz. These counts move charge from anions to cations, so they compare only between sites with like neighbours, and to about 0.03 electron. A positive imbalance makes Vzz more positive, but uneven p orbitals, which aren't counted, often outweigh it.", "The isomer shift is against a source in Pt, from the density at the nucleus by a straight line that is fitted to the measured shifts of 12 sites. It misses those by nearly a fifth of their range, so the shift isn't given as a value."]}, "run_times": {"this_property": ["r²SCAN single point with electric field gradients (14 atoms, 960 k-points): 3.6 min on 16 vCPUs (Intel Xeon).", "r²SCAN single point with electric field gradients on a coarser k-mesh as a check (14 atoms, 441 k-points): 1.9 min on 16 vCPUs (Intel Xeon).", "r²SCAN single point (14 atoms, 441 k-points): 1.8 min on 16 vCPUs (Intel Xeon).", "Together these used 2.0 vCPU-hours."]}}